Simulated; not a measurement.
{"material": "amorphous SiO₂/largely crystalline HfO₂ with an oxide layer of Gd, at 10.9×10¹⁴ cations/cm²", "family": "thinner and thicker dipole layers between amorphous silica and largely crystalline hafnia", "design": {"dopant": "Gd", "codopant": null, "share": 50, "cations": 12}, "added_cations_1e14_per_cm2": {"Gd": 10.88}, "method": "Learned potentials made this structure. NEP89 quenched the two films, and PET-MAD relaxed them, and then, with every mass set to 25 u, melted the middle of the stack at 5000 K, held it at 3200 K for 4.5 ps, cooled it to 1400 K in 9 ps and then to 100 K, and relaxed it. r²SCAN in VASP at 420 eV (PAW, Γ point, dipole correction) then relaxed it for up to 12 steps, towards 0.12 eV/Å. Atoms tagged 0 stayed where the potentials put them, and those tagged 2 moved as one body. A threshold shift is the vacuum step of a blank, which is the same stack with a layer of HfO₂, less this stack's. The learned potential is poor for open 4f shells, so it melted Y in place of Gd, and only the DFT relaxation tells the two apart. There Gd is trivalent, with its 4f electrons held in the core, so their levels are left out of the gap. Our DFT code has no PAW file of Eu, Gd or Yb with 4f in the core, so VASP calculated these cells. The undoped ones are our DFT code's. The blank's layer has as many cations as this one. What HSE06 adds to the blank is taken from a blank with eight. No cell was tested for whether bonds still join the silica to the hafnia.", "check_against_measurements": "At this dose the method failed its check. With La, Al and Y, mean shifts from the blank were 0.37 V off, where predicting no shift gives 0.29, though the three came out in the measured order. From the stack with no layer, which wasn't the check's zero, they were 0.20 V off. The measured values were interpolated or scaled from other doses, and the other elements and quantities are unchecked at this one. Measured with Gd alone, in other stacks: about −0.35 V from a cap of unknown dose, though +0.11 V without the gate's silicon overlayer (Caraveo-Frescas et al., Applied Physics Letters, 2012).", "limits": "There is no silicon channel, gate metal or fixed charge, and the layer was put at the interface by hand. The potentials have no explicit long-range electrostatics. PET-MAD's energies favour large dipoles more than r²SCAN's do, so it probably exaggerates differences between layers. The slab's free faces can set its gap. The melt's height is fixed by an assumed volume for each oxide, which the added thickness mostly repeats.", "note": "This is one small glass. Its step scatters from glass to glass by 0.6 to 1.2 V, depending on the layer, so only the mean of many is a prediction. A state's shares are of its weight inside VASP's PAW spheres, and another division would give other shares.", "zero_of_the_shifts": "The blank only adds HfO₂ to HfO₂, which should shift nothing, yet its vacuum step lies 0.41 ± 0.05 V from that of the stack with no layer, for an unknown cause. So the zero of these shifts is unsure by about that much, and those from the blank were mostly more negative than the measured ones.", "threshold_shift_of_all_cells_V": {"mean": -0.701, "standard_error": 0.078, "cells": 128, "mean_from_the_stack_with_no_layer": -0.291}, "r2SCAN": {"vacuum_step_hafnia_less_silica_eV": -1.629, "slab_gap_eV": 4.109, "highest_filled_state_shares": {"Si": 0.0, "O": 0.96, "Hf": 0.0, "Gd": 0.04}, "lowest_empty_state_shares": {"Si": 0.0, "O": 0.14, "Hf": 0.86, "Gd": 0.0}, "threshold_shift_V": -0.599, "largest_force_left_eV_per_angstrom": 0.358, "dopants": {"Gd": {"effective_coordination_number": 5.22, "oxygen_bond_angstrom": 2.28, "share_of_its_oxygens_on_Si": 0.44, "share_of_its_oxygens_on_Hf": 0.44}}, "Si_O_Si_bridges": 41, "oxygens_on_one_Si": 14, "O_O_bonds": 0}, "structure_from_the_learned_potentials": {"cell_angstrom": [10.5, 10.5, 31.0], "elements": "Si O O O O O O Si O Si O O Si O Si Si O O O O O O O Si O Si Si Si O Si O O Si O Si O O O Si Si O O O O O O Si Si O O O O O O Si Si O O O O O Si Si O O O O Si O Si O Si O Hf Hf O Hf Hf Hf O O Hf Hf O O Hf Hf O Hf O O O O O O O Hf O Hf Hf O O O Hf O O O O O O Hf O O Hf O O O Hf O O O Hf O O O Hf O Hf O O O O O O O Hf Hf O Hf Hf O O O O O Gd O Gd O O O Gd Gd O Gd Gd O O O O Gd O O O Gd Gd O O O O Gd O Gd Gd", "tags": "000101010101000101100110101010011100000101101001111000110010110010111110122221212221221211212122211112212211221111111222222112211121212112212111111111111111111111111111111111", "positions_angstrom": [[4.192, 7.309, 6.612], [10.113, 2.678, 7.288], [5.676, 0.878, 5.49], [4.794, 4.106, 12.135], [7.445, 2.252, 6.996], [5.34, 9.279, 13.242], [2.158, 2.069, 6.767], [5.983, 8.342, 12.087], [2.629, 6.923, 6.385], [1.568, 2.515, 12.979], [1.363, 6.406, 8.713], [2.487, 5.14, 10.818], [7.486, 5.762, 8.947], [6.693, 7.176, 8.833], [5.198, 10.013, 6.309], [8.479, 9.662, 10.755], [8.448, 8.192, 6.746], [6.56, 2.701, 10.511], [9.254, 5.445, 12.689], [10.499, 6.681, 6.345], [5.989, 3.708, 5.622], [4.005, 3.018, 10.077], [0.986, 7.135, 11.348], [3.377, 1.341, 7.562], [1.883, 9.416, 12.347], [1.363, 6.176, 7.085], [10.192, 1.519, 14.974], [5.959, 2.256, 6.372], [7.625, 8.649, 11.747], [1.162, 3.162, 7.448], [6.44, 9.789, 7.33], [4.881, 1.402, 12.06], [1.2, 5.928, 10.245], [10.037, 9.351, 11.004], [8.837, 1.728, 7.593], [5.156, 6.067, 6.253], [8.263, 9.516, 9.149], [6.666, 4.734, 7.992], [5.213, 7.354, 9.45], [9.094, 4.7, 11.268], [4.788, 8.552, 5.706], [2.955, 2.218, 13.798], [4.748, 6.088, 10.372], [4.737, 2.256, 7.472], [8.033, 0.596, 11.364], [1.644, 3.34, 9.004], [6.424, 5.077, 6.398], [8.02, 2.03, 10.631], [8.94, 3.1, 11.417], [3.408, 10.014, 15.254], [7.789, 5.27, 10.446], [8.926, 6.031, 8.263], [8.643, 1.626, 9.2], [3.774, 10.405, 6.978], [5.105, 2.702, 11.222], [1.703, 2.968, 16.872], [4.245, 7.67, 8.21], [7.83, 5.786, 5.898], [6.196, 6.884, 12.729], [1.404, 4.589, 6.762], [2.81, 4.472, 19.681], [0.559, 8.629, 12.03], [8.938, 6.659, 6.753], [8.978, 0.225, 6.98], [0.394, 1.523, 13.493], [2.813, 1.052, 9.06], [10.41, 4.982, 10.384], [2.529, 2.385, 9.972], [1.842, 2.091, 11.402], [3.89, 5.435, 11.613], [5.261, 8.519, 10.615], [8.029, 9.513, 7.538], [6.096, 4.091, 19.92], [9.635, 1.576, 25.083], [4.387, 9.409, 23.982], [0.888, 7.97, 25.507], [6.136, 1.574, 25.084], [0.907, 3.33, 19.868], [9.635, 6.825, 25.082], [4.542, 6.852, 21.448], [2.637, 8.293, 23.69], [7.885, 9.412, 23.985], [2.637, 6.822, 25.079], [2.304, 2.095, 20.634], [0.883, 5.53, 25.449], [0.886, 4.159, 23.981], [9.674, 5.716, 21.44], [7.881, 5.532, 25.456], [2.714, 0.306, 21.395], [0.869, 10.04, 21.847], [7.887, 2.724, 25.509], [9.561, 9.356, 19.974], [6.136, 3.045, 23.694], [7.705, 1.65, 21.172], [7.887, 7.974, 25.51], [4.386, 7.971, 25.508], [7.885, 4.162, 23.983], [2.595, 9.804, 19.631], [6.348, 0.378, 18.08], [6.068, 0.465, 21.422], [4.379, 9.612, 21.77], [2.636, 3.042, 23.688], [4.384, 2.721, 25.508], [6.206, 5.722, 21.207], [7.881, 0.283, 25.458], [9.624, 0.323, 23.498], [8.022, 4.612, 17.395], [4.482, 6.999, 16.734], [0.889, 2.721, 25.507], [2.632, 0.318, 23.497], [2.744, 5.879, 21.275], [6.37, 9.627, 19.892], [5.762, 4.344, 15.658], [4.241, 2.966, 20.366], [9.994, 1.966, 20.206], [0.788, 9.31, 17.397], [2.859, 7.049, 19.564], [0.887, 9.409, 23.981], [9.635, 8.297, 23.694], [6.131, 0.322, 23.498], [0.883, 0.28, 25.451], [4.386, 4.16, 23.981], [2.633, 5.568, 23.496], [7.836, 9.702, 21.93], [2.55, 4.16, 16.128], [6.136, 6.822, 25.083], [6.13, 5.571, 23.496], [8.004, 3.166, 19.884], [7.607, 2.041, 18.277], [0.897, 4.319, 21.718], [4.387, 0.28, 25.453], [6.225, 6.89, 19.292], [6.137, 8.296, 23.694], [5.304, 1.427, 19.573], [9.624, 5.572, 23.497], [9.84, 5.516, 17.32], [9.473, 0.295, 21.356], [9.636, 3.047, 23.694], [2.636, 1.573, 25.081], [7.886, 8.273, 19.565], [4.386, 5.529, 25.452], [8.04, 6.889, 21.145], [7.926, 4.388, 21.802], [0.807, 6.854, 21.183], [9.911, 6.28, 15.47], [0.936, 8.259, 19.31], [0.562, 3.764, 17.766], [3.502, 0.09, 13.13], [9.201, 2.759, 15.2], [7.282, 7.681, 15.553], [1.018, 6.509, 17.824], [2.565, 0.017, 17.211], [5.266, 9.059, 15.628], [6.195, 0.825, 16.164], [6.482, 6.148, 16.966], [8.155, 7.099, 13.609], [1.038, 1.766, 15.997], [9.612, 4.58, 19.729], [7.734, 9.429, 17.792], [4.664, 9.692, 17.748], [9.386, 8.836, 16.429], [8.99, 7.159, 18.218], [10.237, 8.066, 13.343], [3.381, 5.946, 13.086], [7.328, 2.821, 16.184], [4.009, 4.138, 14.365], [2.577, 2.175, 17.972], [9.528, 0.108, 15.301], [1.268, 4.052, 13.261], [4.44, 1.678, 21.882], [4.481, 8.448, 19.738], [4.338, 4.397, 21.833], [2.969, 5.81, 17.73], [0.796, 6.03, 13.614]]}, "structure_after_r2SCAN": {"cell_angstrom": [10.5, 10.5, 31.0], "elements": "Si O O O O O O Si O Si O O Si O Si Si O O O O O O O Si O Si Si Si O Si O O Si O Si O O O Si Si O O O O O O Si Si O O O O O O Si Si O O O O O Si Si O O O O Si O Si O Si O Hf Hf O Hf Hf Hf O O Hf Hf O O Hf Hf O Hf O O O O O O O Hf O Hf Hf O O O Hf O O O O O O Hf O O Hf O O O Hf O O O Hf O O O Hf O Hf O O O O O O O Hf Hf O Hf Hf O O O O O Gd O Gd O O O Gd Gd O Gd Gd O O O O Gd O O O Gd Gd O O O O Gd O Gd Gd", "tags": "000101010101000101100110101010011100000101101001111000110010110010111110122221212221221211212122211112212211221111111222222112211121212112212111111111111111111111111111111111", "positions_angstrom": [[4.192, 7.309, 6.612], [10.113, 2.678, 7.288], [5.676, 0.878, 5.49], [4.872, 4.195, 12.052], [7.445, 2.252, 6.996], [5.312, 9.4, 13.098], [2.158, 2.069, 6.767], [5.952, 8.393, 12.024], [2.629, 6.923, 6.385], [1.554, 2.596, 12.836], [1.363, 6.406, 8.713], [2.52, 5.149, 10.739], [7.486, 5.762, 8.947], [6.693, 7.176, 8.833], [5.198, 10.013, 6.309], [8.486, 9.658, 10.742], [8.448, 8.192, 6.746], [6.584, 2.718, 10.431], [9.258, 5.426, 12.657], [10.499, 6.681, 6.345], [5.989, 3.708, 5.622], [4.024, 3.02, 10.066], [0.941, 7.08, 11.35], [3.377, 1.341, 7.562], [1.917, 9.362, 12.241], [1.363, 6.176, 7.085], [10.259, 1.799, 14.872], [5.959, 2.256, 6.372], [7.599, 8.642, 11.697], [1.162, 3.162, 7.448], [6.44, 9.789, 7.33], [5.005, 1.554, 12.146], [1.184, 5.9, 10.234], [10.029, 9.316, 11.015], [8.837, 1.728, 7.593], [5.156, 6.067, 6.253], [8.263, 9.516, 9.149], [6.666, 4.734, 7.992], [5.213, 7.354, 9.45], [9.124, 4.679, 11.245], [4.788, 8.552, 5.706], [2.922, 2.441, 13.72], [4.775, 6.092, 10.341], [4.737, 2.256, 7.472], [8.034, 0.59, 11.361], [1.644, 3.34, 9.004], [6.424, 5.077, 6.398], [8.025, 2.023, 10.622], [8.932, 3.083, 11.427], [3.429, 10.172, 15.049], [7.801, 5.274, 10.449], [8.926, 6.031, 8.263], [8.643, 1.626, 9.2], [3.774, 10.405, 6.978], [5.162, 2.775, 11.183], [1.841, 3.371, 16.436], [4.245, 7.67, 8.21], [7.83, 5.786, 5.898], [6.09, 6.939, 12.686], [1.404, 4.589, 6.762], [2.895, 4.789, 19.417], [0.576, 8.579, 12.012], [8.938, 6.659, 6.753], [8.978, 0.225, 6.98], [0.467, 1.536, 13.424], [2.813, 1.052, 9.06], [10.398, 4.944, 10.304], [2.553, 2.387, 9.94], [1.932, 1.966, 11.361], [3.89, 5.47, 11.554], [5.231, 8.558, 10.56], [8.029, 9.513, 7.538], [6.181, 4.416, 19.541], [9.732, 1.946, 24.699], [4.484, 9.779, 23.598], [0.985, 8.34, 25.122], [6.233, 1.944, 24.699], [1.01, 3.687, 19.65], [9.732, 7.195, 24.698], [4.631, 7.175, 21.128], [2.734, 8.662, 23.305], [7.982, 9.782, 23.601], [2.733, 7.192, 24.695], [2.444, 2.332, 19.969], [0.98, 5.899, 25.064], [0.983, 4.528, 23.596], [9.746, 6.102, 21.102], [7.978, 5.902, 25.071], [2.816, 0.657, 21.007], [0.96, 10.428, 21.459], [7.984, 3.094, 25.125], [9.625, 9.759, 19.596], [6.233, 3.414, 23.31], [7.775, 2.005, 20.759], [7.984, 8.343, 25.125], [4.482, 8.34, 25.124], [7.982, 4.532, 23.599], [2.692, 10.124, 19.281], [6.448, 0.646, 17.758], [6.171, 0.84, 21.05], [4.458, 9.978, 21.406], [2.733, 3.412, 23.304], [4.481, 3.091, 25.123], [6.294, 6.041, 20.863], [7.978, 0.652, 25.074], [9.721, 0.692, 23.114], [8.158, 4.696, 17.453], [4.618, 7.218, 16.563], [0.985, 3.09, 25.123], [2.728, 0.688, 23.113], [2.86, 6.218, 20.956], [6.475, 9.962, 19.582], [5.979, 4.594, 15.516], [4.37, 3.303, 19.969], [10.086, 2.354, 19.899], [0.887, 9.645, 17.045], [2.923, 7.331, 19.228], [0.984, 9.778, 23.597], [9.732, 8.666, 23.31], [6.228, 0.691, 23.113], [0.98, 0.649, 25.066], [4.483, 4.529, 23.596], [2.73, 5.938, 23.112], [7.932, 10.071, 21.564], [2.24, 4.67, 15.498], [6.233, 7.192, 24.698], [6.227, 5.941, 23.112], [8.118, 3.554, 19.414], [7.775, 2.197, 17.988], [1.002, 4.635, 21.437], [4.483, 0.649, 25.069], [6.351, 7.197, 19.063], [6.234, 8.665, 23.31], [5.391, 1.742, 19.203], [9.721, 5.942, 23.112], [9.94, 5.745, 17.224], [9.539, 0.681, 20.984], [9.733, 3.416, 23.31], [2.733, 1.942, 24.696], [7.982, 8.63, 19.283], [4.483, 5.898, 25.068], [8.153, 7.261, 20.857], [8.028, 4.748, 21.404], [0.912, 7.159, 20.87], [9.741, 6.298, 15.359], [1.018, 8.615, 18.979], [0.84, 4.069, 17.558], [3.45, 0.216, 12.956], [9.466, 3.191, 14.983], [7.34, 7.875, 15.373], [1.081, 6.846, 17.45], [2.706, 0.411, 16.929], [5.374, 9.228, 15.414], [6.237, 1.13, 15.871], [6.642, 6.37, 16.839], [8.143, 7.077, 13.485], [1.099, 2.023, 15.889], [9.798, 4.962, 19.41], [7.756, 9.633, 17.459], [4.758, 9.993, 17.464], [9.477, 9.048, 16.088], [9.051, 7.41, 17.995], [10.277, 8.102, 13.379], [3.376, 5.945, 13.032], [7.52, 3.005, 15.893], [4.196, 4.22, 14.266], [3.16, 2.824, 17.153], [9.369, 0.552, 15.302], [1.052, 4.074, 12.8], [4.493, 2.04, 21.486], [4.572, 8.748, 19.385], [4.465, 4.73, 21.465], [3.019, 6.019, 17.439], [0.834, 5.916, 13.718]]}, "run_times": ["melt and quench of 2 cells with the learned potential PET-MAD, 64 runs (174 atoms): 2,160 to 6,438 s each on 4 vCPUs (AMD EPYC, Intel Xeon).", "r²SCAN relaxation in VASP, 128 runs (174 atoms): 1,332 to 7,507 s each on 16 vCPUs (AMD EPYC, Intel Xeon).", "HSE06 single point in VASP, 4 runs (174 atoms): 1,498 to 1,744 s each on 16 vCPUs (AMD EPYC)."]}